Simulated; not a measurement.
{"material": "amorphous Ta₅₄Si₁₀Te₃₆ oxide", "nominal_atomic_percent": {"O": 69.42, "Si": 3.06, "Ta": 16.51, "Te": 11.01}, "how_its_cells_were_made": "The learned potential PET-MAD-S 1.6 cooled 6 melts of about 99 atoms (starting temperature 4100 to 4500 K) at 90 to 98 K/ps, with its pressure corrected to DFT's, to 45% of their starting temperature, and then to 300 K in a few ps. VASP, in r²SCAN+rVV10 without spin, then relaxed each glass's atoms and volume at 0 K. Springs kept the hot anions from pairing. So fast a quench leaves more disorder than a real glass has, and the composition may really crystallise or unmix.", "cell": "Number 3 of 6. One cell's values scatter about the glass's.", "atoms_in_the_cell": {"O": 68, "Si": 3, "Ta": 16, "Te": 11}, "structure": {"method": "A learned potential's quench, last relaxed in r²SCAN+rVV10 by our DFT code.", "cubic_cell_side_angstrom": 11.34, "positions_angstrom": {"O": [[8.82, 10.77, 10.25], [5.02, 4.46, 3.55], [2.36, 6.55, 11.29], [7.56, 7.73, 0.73], [5.68, 10.35, 5.32], [2.68, 8.31, 2.04], [9.87, 1.75, 5.8], [2.39, 1.0, 1.5], [10.16, 8.7, 3.1], [10.98, 0.7, 0.86], [3.5, 3.78, 5.92], [10.61, 8.22, 5.59], [9.4, 7.34, 7.9], [3.41, 10.63, 8.74], [4.35, 1.02, 10.65], [4.42, 3.76, 1.18], [4.42, 1.68, 7.88], [8.76, 2.48, 2.14], [1.73, 5.85, 2.33], [1.55, 1.24, 8.29], [10.73, 9.48, 0.46], [7.49, 1.94, 9.06], [5.5, 1.63, 3.54], [5.51, 3.54, 9.35], [8.53, 6.51, 2.82], [7.96, 0.64, 4.23], [6.34, 8.21, 6.99], [10.7, 9.03, 9.26], [2.49, 6.26, 5.62], [0.52, 5.12, 9.86], [1.16, 1.8, 5.77], [10.39, 0.45, 3.46], [2.36, 5.07, 7.92], [6.48, 2.32, 0.43], [11.14, 3.25, 7.85], [4.29, 6.33, 1.79], [1.0, 8.06, 7.5], [8.79, 5.9, 5.62], [9.79, 0.93, 8.43], [4.78, 5.81, 6.92], [5.67, 2.55, 5.76], [3.05, 10.06, 0.03], [4.97, 8.6, 9.63], [7.96, 8.42, 4.85], [6.32, 10.84, 9.22], [8.35, 4.16, 11.3], [10.91, 5.95, 3.94], [3.68, 8.21, 7.25], [6.63, 5.24, 1.54], [7.02, 0.89, 6.91], [4.16, 6.08, 9.46], [3.0, 3.61, 10.41], [5.81, 10.23, 0.47], [8.14, 3.45, 4.54], [2.38, 3.36, 3.61], [3.27, 1.17, 4.46], [11.31, 10.72, 6.94], [10.22, 5.23, 1.46], [0.87, 3.28, 1.37], [11.0, 3.18, 3.73], [8.76, 9.98, 7.48], [6.88, 6.56, 8.99], [1.13, 10.27, 2.53], [10.54, 2.8, 10.53], [9.15, 6.46, 10.59], [8.58, 10.51, 1.78], [7.35, 4.02, 7.18], [6.21, 9.14, 3.03]], "Si": [[2.76, 6.8, 1.49], [3.3, 5.2, 6.62], [5.11, 4.97, 1.99]], "Ta": [[4.21, 2.92, 4.35], [9.4, 2.03, 3.95], [6.21, 2.59, 7.83], [6.35, 0.77, 4.99], [7.12, 9.39, 1.49], [11.12, 1.44, 7.17], [0.24, 4.74, 2.6], [5.18, 7.22, 8.3], [4.82, 2.76, 10.93], [4.68, 10.38, 10.19], [10.53, 10.3, 2.24], [9.54, 7.24, 4.3], [2.48, 5.27, 9.84], [8.01, 0.05, 8.51], [10.5, 9.04, 7.27], [8.36, 5.89, 1.02]], "Te": [[6.12, 8.47, 5.09], [10.74, 10.61, 10.3], [8.35, 7.7, 9.4], [2.93, 10.26, 1.89], [1.12, 1.8, 0.28], [7.29, 4.83, 5.45], [10.34, 4.19, 9.3], [3.02, 0.52, 7.4], [8.39, 2.31, 0.3], [2.23, 8.08, 6.11], [1.47, 1.7, 3.91]]}}, "density": {"method": "The volume that VASP's r²SCAN+rVV10 gave after the learned potential's quench.", "known_error": "It was 4% from the measured density (root mean square) in 45 oxide glasses and dense films.", "g_per_cm3": 6.23}, "thermal_conductivity": {"method": "Calculated by the harmonic theory of Allen and Feldman, in r²SCAN+rVV10 without spin, by our plane-wave PAW DFT code. That relaxed the cell's atoms again at its volume, to 0.003 eV/Å, and found its force constants by perturbation theory, at 500 eV and Γ. They were interpolated to 4×4×4 wavevectors, with the long-ranged forces of the Born charges. A mode's diffusivity sums its couplings to the others by the heat flux, and we gave that sum's delta function a Gaussian's standard deviation of 1.1 meV, which is four spacings of the lower half of the modes. The modes have Bose–Einstein statistics, and the structure is frozen at every temperature. Anharmonicity, the long free paths of sound waves, any electrons' heat and a film's interfaces are left out.", "known_error": "It usually reads low, and it failed its check on films. For about 55 bulk oxide glasses at room temperature, it gave a median 0.8 of the measured value, and 0.65 to 1.1 for eight in ten. About a quarter of those were measured as diffusivities, which we multiplied by our own heat capacities. For 19 oxide and nitride films the median was 0.8 too, but that range was 0.5 to 1.6, and it predicted the changes between one laboratory's films no better than assuming none. In–Zn and In–Ga–Zn oxides read 0.45 to 0.75, and no oxide of Hf or Zr could be checked. Other temperatures are nearly unchecked, and the cold values can be much lower still, as Si₃N₄'s was at 100 K.", "at_300_k_w_per_m_k": 0.617, "along_x_y_and_z_at_300_k_w_per_m_k": [0.67, 0.576, 0.603], "by_temperature_w_per_m_k": {"100 K": 0.346, "150 K": 0.454, "200 K": 0.527, "250 K": 0.579, "300 K": 0.617, "400 K": 0.666, "500 K": 0.695, "600 K": 0.713}}, "dielectric_response": {"method": "Perturbation theory in r²SCAN+rVV10 by our DFT code, on a shifted 2×2×2 mesh, with the ions' part from the harmonic modes at Γ. One soft mode can dominate that part in a cell.", "known_error": "These weren't themselves checked against measurements. In 356 oxide cells both constants were a median 2% above those of a method in VASP, whose static constant erred by about 25% against measured oxides. That one was 1.6 to 1.8 times too high for five of nine films with much La or Zr, and only 0.4 to 0.6 of the four highest measured constants, those of Nb₂O₅, SrTa₂O₆, LaLuO₃ and a bismuth borate.", "electronic_dielectric_constant": 4.11, "static_dielectric_constant": 17.1, "mean_born_charges_e": {"O": -2.38, "Si": 4.01, "Ta": 6.54, "Te": 4.09}}, "run_times": ["r²SCAN+rVV10 relaxation, perturbation theory with a field and Allen–Feldman sums in our DFT code (98 atoms): 577 s on 16 vCPUs (AMD EPYC)."]}